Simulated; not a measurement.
{"formula": "KSnVCl6", "space_group": "P312", "property": "relaxed structure and formation energy", "method": {"name": "r²SCAN+U+rVV10 (U = 1 eV on V)", "program": "dft", "known_error": "On oxides and halides with a U in our tests, it missed measured formation enthalpies by 0.03 eV per atom and volumes by 2% on average. Its competing phases and elements may have used any of our builds. Put on one zero, their energies agreed within 0.13 meV per atom in nine of ten, but about one magnetic run in fifty ended in another state."}, "notes": ["A learned potential took the relaxation's first steps, and DFT finished it. No distortion of lower symmetry was looked for, except any that an order of spins or orbitals brings, so the crystal may be unstable against one.", "The values with spin–orbit coupling rest on a further run, with no atom moved and the spins started along c. All the others leave it out.", "The hull is built from a list of measured and predicted phases of these elements, in the same method. Most of those were relaxed by a learned potential and then loosely by DFT, which in a few left the potential's cell as it was.", "The energies of the metals with a U, and of O₂, F₂ and Cl₂, each have a shift that is fitted to measured formation enthalpies.", "The formation energy is relative to bcc K, grey Sn, V's fitted energy and Cl₂'s fitted energy.", "Our list of phases has no other structure of this formula, so none was compared.", "In our tests on five chlorides and bromides, the gap in r²SCAN with a U was up to 1.5 eV too narrow.", "r²SCAN+U+rVV10 can choose the wrong magnetic order, or give one to a crystal that really has none."], "caution": "Some of these results are doubtful; see the notes after them.", "values": {"formation_energy_eV_per_atom": -1.523, "energy_above_hull_meV_per_atom": 69, "band_gap_eV": 0.59, "gap_is_direct": false, "least_direct_gap_eV": 0.61, "density_g_per_cm3": 2.7, "volume_Å3_per_atom": 28.77, "magnetic_order": "ferromagnetic", "kind_of_order_is_decided_in_this_method": false, "net_moment_μB_per_formula_unit": 2.0, "formation_energy_with_spin_orbit_eV_per_atom": -1.519, "band_gap_with_spin_orbit_eV": 0.57, "dimensions_of_bonding": 3, "is_polar": false, "nearest_neighbours_Å": {"V–Cl": 2.4, "Sn–Cl": 2.8, "K–Cl": 3.08}, "neighbours": {"K": "6 Cl at 3.08 Å [KCl₆ octahedron, angles 83 to 97°]", "Sn": "6 Cl at 2.80 Å [SnCl₆ octahedron, angles 73 to 97°]", "V": "6 Cl at 2.40 Å [VCl₆ octahedron]", "Cl": "1 V at 2.40 Å, 1 Sn at 2.80 Å and 1 K at 3.08 Å"}, "shortest_distances_of_other_pairs_Å": {"Sn–V": 3.97}, "lowest_mixture_of_other_formulas": [{"formula": "K2SnCl6", "space_group": "P2_1/c", "share_of_atoms": 0.5, "formation_energy_eV_per_atom": -1.72, "structure_is_from": "the Materials Project"}, {"formula": "VCl2", "space_group": "P-3m1", "share_of_atoms": 0.333, "formation_energy_eV_per_atom": -1.623, "structure_is_from": "the Materials Project"}, {"formula": "SnCl2", "space_group": "Pnma", "share_of_atoms": 0.167, "formation_energy_eV_per_atom": -1.144, "structure_is_from": "the Materials Project"}], "energy_above_that_mixture_meV_per_atom": 69}, "structure": {"cell": {"a": 6.876, "c": 6.323}, "sites": [["K", "1a", 0, 0, 0], ["Sn", "1d", "1/3", "2/3", 0.5], ["V", "1f", "2/3", "1/3", 0.5], ["Cl", "6l", 0.3874, 0.0443, 0.7209]], "relaxed_in": "r²SCAN+U+rVV10 (U = 1 eV on V)", "before_relaxation": {"source": "a calculated one from the Alexandria database", "space_group": "P312", "cell": {"a": 6.907, "c": 6.692}, "sites": [["K", "1a", 0, 0, 0], ["Sn", "1d", "1/3", "2/3", 0.5], ["V", "1f", "2/3", "1/3", 0.5], ["Cl", "6l", 0.3881, 0.0437, 0.7084]]}}, "notes_on_the_results": {"notes": ["Another state ties with parallel spins, which are shown by convention.", "Through its 6 Cl, Sn shares edges with 3 V. Through its 6 Cl, V shares edges with 3 Sn. That count leaves out K.", "The magnetic order is undecided, since the lowest states are too close to rank with confidence.", "The gap depends on the order: in r²SCAN+U+rVV10 and on the same k-points, another state, with opposed spins and no net moment, has a gap that is 0.07 eV wider.", "Occupations of the d shells' natural orbitals, out of 1 for each spin, with U = 1 eV on V: V, majority 0.99 × 2, 0.27 × 2, 0.20 and minority 0.22 × 2, 0.09, 0.07 × 2.", "The electrons with a U may settle in several states, and this is the lowest that a search found in this cell.", "The band gap is indirect, from a point near k = (0.33, 0.31, 0.17) to a point near k = (0.65, −0.31, 0.03). At their nearest, the two edges' k-points lie 0.20 Å⁻¹ apart. Both edges of the gap belong to the majority spin. The least direct gap within one spin lies at a point near k = (0.33, 0.31, 0.08). Here k is in the reciprocal axes of the conventional cell."]}, "run_times": {"relaxation_and_ground_state": ["The learned potential PET-OMat, first guess at the structure, which DFT may not use (9 atoms): 8 s on 4 vCPUs (AMD EPYC).", "r²SCAN+U+rVV10 single point, 8 runs: from 9 s (9 atoms, 4×4×4 k-mesh, light settings) to 23 s (9 atoms, 150 k-points, spin-polarised) on 4 vCPUs, summing to 2.2 min.", "r²SCAN+U+rVV10 single point, 6 runs (spin-polarised): from 11 s to 19 s (both of those: 18 atoms, 32 k-points, light settings) on 16 vCPUs, summing to 92 s.", "r²SCAN+U+rVV10 search for the lowest filling of the orbitals, 2 runs (9 atoms, 12 k-points, spin-polarised, light settings): 14 to 67 s each on 4 vCPUs (AMD EPYC).", "r²SCAN+U+rVV10 relaxation (9 atoms, 81 k-points, spin-polarised, 6 steps): 14 s on 16 vCPUs (AMD EPYC).", "r²SCAN+U+rVV10 single point with band energies, 3 runs (9 atoms, 150 k-points, spin-polarised): from 12 s (bands at 33 k-points) to 14 s (bands at 63 k-points) on 16 vCPUs (AMD EPYC), summing to 39 s.", "r²SCAN+U+rVV10 single point with band energies (9 atoms, 4×4×4 k-mesh, bands at 17 k-points, spin-polarised): 20 s on 4 vCPUs (AMD EPYC).", "r²SCAN+U+rVV10+SOC single point with band energies (9 atoms, 4×4×4 k-mesh, bands at 17 k-points): 15 s on 16 vCPUs (Intel Xeon).", "Together these used 59 vCPU-minutes."]}}